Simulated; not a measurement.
{"material": "amorphous SiO₂/largely crystalline HfO₂ with an oxide layer of Ta, at 3.6×10¹⁴ cations/cm²", "family": "thinner and thicker dipole layers between amorphous silica and largely crystalline hafnia", "design": {"dopant": "Ta", "codopant": null, "share": 50, "cations": 4}, "added_cations_1e14_per_cm2": {"Ta": 3.63}, "method": "Learned potentials made this structure. NEP89 quenched the two films, and PET-MAD relaxed them, and then, with every mass set to 25 u, melted the middle of the stack at 5000 K, held it at 3200 K for 4.5 ps, cooled it to 1400 K in 9 ps and then to 100 K, and relaxed it. r²SCAN at 500 eV (PAW, Γ point, dipole correction) then relaxed it for up to 12 steps, towards 0.12 eV/Å. Atoms tagged 0 stayed where the potentials put them, and those tagged 2 moved as one body. The undoped stacks' and crystalline oxides' values were calculated beforehand in the DFT code, with the same PAW files. A threshold shift is the vacuum step of a blank, which is the same stack with a layer of HfO₂, less this stack's. The blank's layer has as many cations as this one. What HSE06 adds to the blank is taken from a blank with eight. No cell was tested for whether bonds still join the silica to the hafnia.", "check_against_measurements": "At this dose the method failed its check. With La, Al and Y, mean shifts from the blank were 0.165 V off, where predicting no shift gives 0.166, though the three came out in the measured order. From the stack with no layer, which wasn't the check's zero, they were 0.05 V off. The measured values were interpolated or scaled from other doses, and the other elements and quantities are unchecked at this one. Measured with Ta alone, in other stacks: about +0.1 V from a cap of unknown dose (Sato et al., VLSI Symposium 2008).", "limits": "There is no silicon channel, gate metal or fixed charge, and the layer was put at the interface by hand. The potentials have no explicit long-range electrostatics. PET-MAD's energies favour large dipoles more than r²SCAN's do, so it probably exaggerates differences between layers. The slab's free faces can set its gap. The melt's height is fixed by an assumed volume for each oxide, which the added thickness mostly repeats.", "note": "This is one small glass. Its step scatters from glass to glass by 0.6 to 1.2 V, depending on the layer, so only the mean of many is a prediction. A state's shares are as the DFT code divides it among the atoms, and another division would give other shares.", "zero_of_the_shifts": "The blank only adds HfO₂ to HfO₂, which should shift nothing, yet its vacuum step lies 0.21 ± 0.05 V from that of the stack with no layer, for an unknown cause. So the zero of these shifts is unsure by about that much, and those from the blank were mostly more negative than the measured ones.", "threshold_shift_of_all_cells_V": {"mean": -0.264, "standard_error": 0.068, "cells": 128, "mean_from_the_stack_with_no_layer": -0.051}, "r2SCAN": {"vacuum_step_hafnia_less_silica_eV": -1.661, "slab_gap_eV": 4.073, "highest_filled_state_shares": {"Si": 0.01, "O": 0.95, "Hf": 0.03, "Ta": 0.01}, "lowest_empty_state_shares": {"Si": 0.01, "O": 0.35, "Hf": 0.17, "Ta": 0.48}, "threshold_shift_V": 0.401, "largest_force_left_eV_per_angstrom": 0.11, "dopants": {"Ta": {"effective_coordination_number": 5.11, "oxygen_bond_angstrom": 1.956, "share_of_its_oxygens_on_Si": 0.24, "share_of_its_oxygens_on_Hf": 0.71}}, "Si_O_Si_bridges": 45, "oxygens_on_one_Si": 6, "O_O_bonds": 0}, "structure_from_the_learned_potentials": {"cell_angstrom": [10.5, 10.5, 28.0], "elements": "Si O Si O O O O O O Si O O O O Si Si O Si O Si O O O O Si O Si Si O O Si O O Si Si Si O O O Si O Si O O O Si Si Si Si O O O O O O O O O O O Si Si O O Si O O Si O O O O O O O Hf Hf O O Hf O O O Hf O O Hf O Hf O O Hf O Hf O O Hf Hf O O Hf O O Hf O O O O Hf Hf Hf O O O O O Hf O Hf O O O O O O O O Hf Hf O O O Hf Hf Hf O O O O O O Hf Hf O O O O O O Ta O Ta Ta O O O O Ta", "tags": "00010100001101010001111001111001111101100101001000011001000111011110001111212111112121212121211111221211212122221112212222211211122122121222122211111111111111", "positions_angstrom": [[9.522, 5.212, 6.374], [1.116, 10.161, 7.584], [8.882, 2.516, 6.367], [2.512, 9.146, 11.797], [2.77, 6.05, 5.541], [8.257, 2.958, 12.35], [8.828, 3.955, 5.59], [6.67, 3.954, 8.94], [2.35, 8.626, 5.659], [1.227, 9.735, 5.994], [0.404, 7.733, 12.562], [9.262, 5.546, 12.428], [7.623, 1.512, 6.1], [4.167, 8.346, 9.947], [9.323, 7.994, 6.313], [3.417, 4.434, 9.11], [2.025, 3.406, 5.279], [4.542, 7.228, 8.824], [2.175, 1.933, 7.329], [2.714, 9.073, 10.181], [8.547, 1.172, 10.443], [0.908, 1.872, 9.56], [2.504, 2.15, 11.705], [5.944, 7.46, 8.006], [6.15, 8.318, 6.626], [4.733, 8.159, 15.263], [9.554, 7.102, 11.956], [10.41, 8.102, 9.332], [2.699, 0.039, 9.454], [8.635, 5.38, 7.741], [1.447, 2.0, 5.872], [7.234, 9.384, 10.472], [6.195, 2.116, 10.897], [7.207, 9.205, 12.116], [9.283, 4.075, 11.693], [1.453, 2.895, 10.735], [1.71, 0.561, 5.151], [4.278, 3.105, 9.421], [5.921, 8.492, 12.835], [3.375, 7.465, 6.11], [9.518, 6.581, 5.531], [7.566, 1.644, 11.654], [7.717, 8.217, 6.206], [4.329, 5.746, 9.447], [3.365, 7.484, 7.735], [2.111, 4.739, 6.255], [1.496, 8.829, 13.044], [8.258, 4.146, 8.716], [6.875, 0.624, 7.266], [3.033, 4.495, 7.55], [9.944, 7.774, 7.819], [4.029, 0.11, 14.102], [0.255, 3.423, 11.696], [5.924, 9.937, 6.718], [8.842, 2.826, 7.965], [9.837, 9.551, 9.787], [4.935, 7.755, 5.654], [0.576, 4.932, 6.753], [10.242, 9.147, 5.625], [1.5, 8.143, 9.599], [8.398, 10.25, 9.686], [5.807, 2.653, 9.403], [5.98, 1.523, 8.258], [9.713, 7.032, 10.338], [5.508, 7.41, 13.999], [8.898, 4.328, 10.158], [8.407, 8.156, 12.423], [1.67, 0.915, 8.482], [10.326, 1.927, 5.995], [8.086, 10.448, 8.111], [2.097, 4.23, 10.028], [2.173, 8.028, 14.312], [4.053, 5.076, 16.235], [4.018, 1.372, 16.532], [1.485, 4.706, 22.844], [0.519, 3.627, 15.844], [8.491, 6.151, 21.314], [3.968, 3.373, 18.154], [9.361, 3.645, 18.433], [10.271, 1.637, 18.318], [1.687, 5.201, 14.85], [1.414, 0.909, 19.277], [6.734, 2.315, 20.838], [7.4, 3.248, 18.812], [1.479, 2.262, 22.781], [6.509, 2.201, 17.478], [3.234, 3.558, 22.42], [8.283, 1.236, 19.082], [6.735, 3.565, 22.425], [1.7, 6.227, 19.271], [4.988, 9.956, 22.841], [3.174, 5.182, 18.095], [10.232, 7.558, 20.823], [3.522, 8.159, 18.781], [3.245, 9.85, 17.857], [7.597, 7.169, 16.723], [6.516, 0.104, 18.272], [2.725, 1.575, 13.555], [6.738, 10.285, 21.027], [8.491, 9.963, 22.838], [3.134, 1.475, 18.379], [3.238, 5.029, 21.029], [4.954, 0.9, 19.251], [6.777, 7.152, 18.584], [10.235, 10.284, 21.017], [8.455, 6.175, 19.254], [3.233, 2.308, 20.833], [10.348, 7.191, 17.374], [4.989, 0.9, 21.318], [10.238, 8.812, 22.407], [1.486, 0.896, 21.306], [10.227, 2.312, 20.827], [9.269, 4.793, 15.719], [1.451, 2.314, 17.271], [7.872, 9.019, 18.415], [8.487, 2.27, 22.79], [4.989, 6.147, 21.317], [1.256, 4.741, 17.398], [3.24, 8.81, 22.411], [6.749, 7.563, 20.832], [3.242, 7.556, 20.828], [3.24, 10.281, 21.02], [4.982, 4.708, 22.849], [9.751, 1.943, 16.22], [5.405, 8.713, 18.724], [1.488, 7.515, 22.776], [2.983, 7.124, 17.095], [9.167, 8.626, 16.897], [10.358, 5.668, 18.565], [8.498, 7.519, 22.789], [6.738, 5.036, 21.035], [5.885, 10.171, 16.471], [8.486, 0.904, 21.312], [1.488, 6.142, 21.31], [4.89, 3.184, 16.103], [4.981, 2.265, 22.794], [10.268, 10.303, 17.384], [4.994, 7.516, 22.787], [8.488, 4.713, 22.845], [10.237, 5.03, 21.024], [4.772, 6.278, 19.079], [6.744, 8.813, 22.417], [10.234, 3.559, 22.416], [1.489, 9.956, 22.831], [6.55, 3.857, 15.193], [3.857, 2.89, 14.437], [2.02, 10.331, 15.808], [7.347, 0.3, 12.598], [6.792, 6.503, 14.407], [0.303, 0.39, 15.429], [6.819, 4.924, 17.639], [7.49, 5.331, 15.796], [2.98, 6.476, 15.111], [1.023, 10.329, 13.494], [9.575, 9.474, 15.116], [1.035, 2.159, 14.503], [4.273, 6.346, 13.69], [4.061, 9.996, 15.842]]}, "structure_after_r2SCAN": {"cell_angstrom": [10.5, 10.5, 28.0], "elements": "Si O Si O O O O O O Si O O O O Si Si O Si O Si O O O O Si O Si Si O O Si O O Si Si Si O O O Si O Si O O O Si Si Si Si O O O O O O O O O O O Si Si O O Si O O Si O O O O O O O Hf Hf O O Hf O O O Hf O O Hf O Hf O O Hf O Hf O O Hf Hf O O Hf O O Hf O O O O Hf Hf Hf O O O O O Hf O Hf O O O O O O O O Hf Hf O O O Hf Hf Hf O O O O O O Hf Hf O O O O O O Ta O Ta Ta O O O O Ta", "tags": "00010100001101010001111001111001111101100101001000011001000111011110001111212111112121212121211111221211212122221112212222211211122122121222122211111111111111", "positions_angstrom": [[9.522, 5.212, 6.374], [1.116, 10.161, 7.584], [8.882, 2.516, 6.367], [2.537, 9.218, 11.749], [2.77, 6.05, 5.541], [8.278, 3.043, 12.329], [8.828, 3.955, 5.59], [6.67, 3.954, 8.94], [2.35, 8.626, 5.659], [1.227, 9.735, 5.994], [0.428, 7.829, 12.564], [9.3, 5.624, 12.413], [7.623, 1.512, 6.1], [4.19, 8.361, 9.933], [9.323, 7.994, 6.313], [3.421, 4.441, 9.106], [2.025, 3.406, 5.279], [4.542, 7.228, 8.824], [2.175, 1.933, 7.329], [2.744, 9.101, 10.143], [8.596, 1.261, 10.407], [0.914, 1.877, 9.56], [2.531, 2.206, 11.665], [5.944, 7.46, 8.006], [6.15, 8.318, 6.626], [4.837, 8.378, 15.146], [9.585, 7.188, 11.949], [10.439, 8.154, 9.312], [2.74, 0.061, 9.413], [8.635, 5.38, 7.741], [1.447, 2.0, 5.872], [7.312, 9.465, 10.441], [6.22, 2.141, 10.886], [7.281, 9.318, 12.07], [9.307, 4.152, 11.671], [1.456, 2.928, 10.71], [1.71, 0.561, 5.151], [4.274, 3.108, 9.41], [5.939, 8.66, 12.698], [3.375, 7.465, 6.11], [9.518, 6.581, 5.531], [7.615, 1.723, 11.624], [7.717, 8.217, 6.206], [4.332, 5.751, 9.451], [3.365, 7.484, 7.735], [2.111, 4.739, 6.255], [1.482, 8.997, 12.966], [8.258, 4.146, 8.716], [6.875, 0.624, 7.266], [3.033, 4.495, 7.55], [9.944, 7.774, 7.819], [4.298, 0.359, 13.902], [0.265, 3.479, 11.661], [5.924, 9.937, 6.718], [8.842, 2.826, 7.965], [9.912, 9.628, 9.757], [4.935, 7.755, 5.654], [0.576, 4.932, 6.753], [10.242, 9.147, 5.625], [1.529, 8.162, 9.573], [8.47, 10.328, 9.666], [5.803, 2.658, 9.395], [5.98, 1.523, 8.258], [9.73, 7.113, 10.336], [5.551, 7.605, 13.863], [8.905, 4.391, 10.142], [8.44, 8.24, 12.42], [1.67, 0.915, 8.482], [10.326, 1.927, 5.995], [8.086, 10.448, 8.111], [2.088, 4.262, 10.001], [2.201, 8.31, 14.28], [4.172, 5.358, 16.071], [4.248, 1.642, 16.355], [1.646, 5.049, 22.639], [0.648, 3.91, 15.656], [8.651, 6.494, 21.109], [4.1, 3.648, 17.958], [9.53, 3.941, 18.241], [10.432, 1.914, 18.113], [1.766, 5.448, 14.672], [1.579, 1.227, 19.078], [6.894, 2.658, 20.633], [7.571, 3.56, 18.624], [1.639, 2.605, 22.576], [6.672, 2.497, 17.319], [3.395, 3.901, 22.215], [8.457, 1.538, 18.891], [6.896, 3.908, 22.22], [1.845, 6.556, 19.074], [5.149, 10.299, 22.636], [3.316, 5.46, 17.934], [10.393, 7.901, 20.618], [3.659, 8.456, 18.566], [3.357, 10.115, 17.567], [7.751, 7.468, 16.523], [6.671, 0.425, 18.062], [2.842, 1.749, 13.525], [6.899, 10.628, 20.822], [8.652, 10.306, 22.634], [3.29, 1.753, 18.144], [3.399, 5.372, 20.824], [5.095, 1.185, 19.045], [6.932, 7.478, 18.384], [10.396, 10.627, 20.812], [8.622, 6.515, 19.051], [3.394, 2.651, 20.628], [10.507, 7.475, 17.142], [5.149, 1.242, 21.114], [10.399, 9.155, 22.202], [1.647, 1.239, 21.101], [10.388, 2.655, 20.622], [9.413, 5.093, 15.587], [1.599, 2.587, 17.039], [8.03, 9.342, 18.214], [8.647, 2.613, 22.585], [5.149, 6.49, 21.112], [1.422, 5.009, 17.233], [3.4, 9.153, 22.206], [6.909, 7.906, 20.627], [3.403, 7.899, 20.623], [3.401, 10.624, 20.815], [5.143, 5.051, 22.644], [9.856, 2.216, 16.063], [5.544, 9.03, 18.49], [1.648, 7.858, 22.571], [3.096, 7.386, 16.932], [9.316, 8.923, 16.71], [10.514, 5.973, 18.35], [8.659, 7.862, 22.584], [6.898, 5.378, 20.83], [6.103, 10.443, 16.241], [8.647, 1.246, 21.107], [1.648, 6.485, 21.105], [5.013, 3.479, 15.899], [5.142, 2.608, 22.589], [10.525, 10.563, 17.165], [5.154, 7.859, 22.582], [8.648, 5.056, 22.64], [10.398, 5.372, 20.82], [4.922, 6.6, 18.882], [6.904, 9.156, 22.212], [10.394, 3.902, 22.211], [1.65, 10.299, 22.626], [6.714, 4.103, 15.059], [3.933, 3.173, 14.283], [2.245, 10.829, 15.434], [7.438, 0.391, 12.576], [6.83, 6.702, 14.262], [0.41, 0.694, 15.227], [6.972, 5.231, 17.483], [7.626, 5.605, 15.642], [3.038, 6.734, 14.976], [0.985, 10.507, 13.319], [9.603, 9.81, 14.962], [1.079, 2.448, 14.293], [4.289, 6.6, 13.535], [4.289, 10.27, 15.639]]}, "run_times": ["melt and quench of 2 cells with the learned potential PET-MAD, 64 runs (158 atoms): 1,997 to 5,531 s each on 4 vCPUs (AMD EPYC, Intel Xeon).", "r²SCAN relaxation, 128 runs (158 atoms): 118 to 1,079 s each on 16 vCPUs (AMD EPYC, Intel Xeon).", "HSE06 single point, 4 runs (158 atoms): 459 to 984 s each on 16 vCPUs (AMD EPYC, Intel Xeon)."]}